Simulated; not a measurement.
{"formula": "BaBiO3", "space_group": "C2/m", "property": "orbital make-up of the electronic states", "method": {"name": "r²SCAN, with Löwdin's projections of the states", "program": "our DFT code", "known_error": "In our tests on 61 crystals, our DFT code and VASP agreed within 0.05 eV on a centre and 1 point on a share nine times in ten, but another choice of orbitals often changes a share by 10 to 60% of itself, and typically moves a centre by 0.1 eV, or by 0.3 for an early metal's d and 0.7 for a metal's p."}, "notes": ["Our DFT code projects the states on free atoms' orbitals, made orthogonal by Löwdin's method, and our own script averages over energy, so counts and shares are approximate.", "A shell's centre is the mean energy of the middle 80% of its filled states, over all its element's atoms, and its marks are the means around their 10% and 90% points. Its count includes its share of the bonds, so a formally empty shell has one too.", "What a shell has below the lowest energy that is counted, as in the 2s bands of N, O and F, is left out, so its count can be short.", "Energies are from the valence-band top, and states are counted down to −12 eV, or −17 for Ba 5p and Bi 6s. A shell may have gaps between its marks, so its centre is a mean and needn't be a level. Weight in a distant band can pull a mark far out, and the centre too.", "The shares of the highest filled and the lowest empty state are means over any states that are degenerate with them. Those within 0.3 eV can differ, since a flatter band nearby can outweigh that state.", "The rest of the states lies in shells that aren't named, such as most elements' outer s, or in no orbital, as between the atoms. Most metals' empty p shells aren't projected on, so their neighbours' counts and shares take in part of that weight.", "The empty d shell of Ba is projected on for the shares, and not for the counts.", "The d shell of Ba is wide enough to take in part of the neighbours' states, so its weight in the filled states can be too high.", "These states are calculated without spin–orbit coupling, which would split Ba 5p and Bi 6p."], "caution": "The crystal's structure or ground state is in some doubt; see the notes after the results.", "values": {"filled_shells": {"Ba 5p": {"electrons_per_atom": 5.9, "centre_eV": -11.96, "lower_mark_eV": -12.1, "upper_mark_eV": -11.5}, "Bi 6s": {"electrons_per_atom": 1.4, "centre_eV": -8.97, "lower_mark_eV": -11.2, "upper_mark_eV": -1.5}, "Bi 6p": {"electrons_per_atom": 1.2, "centre_eV": -4.74, "lower_mark_eV": -6.7, "upper_mark_eV": -2.9}, "O 2p": {"electrons_per_atom": 5.1, "centre_eV": -2.84, "lower_mark_eV": -5.7, "upper_mark_eV": -1.7}}, "shares_within_0.3_eV_of_the_valence_band_top_percent": {"O 2p": 71, "Bi 6s": 22, "Bi 6p": 2, "Ba 5d": 1, "the rest": 4}, "shares_within_0.3_eV_of_the_conduction_band_bottom_percent": {"O 2p": 44, "Bi 6s": 26, "Bi 6p": 19, "Ba 5d": 1, "the rest": 9}, "shares_of_the_highest_filled_state_percent": {"O 2p": 72, "Bi 6s": 22, "Bi 6p": 2, "Ba 5d": 1, "the rest": 4}, "shares_of_the_lowest_empty_state_percent": {"O 2p": 43, "Bi 6s": 26, "Bi 6p": 20, "Ba 5d": 2, "the rest": 9}}, "structure": {"cell": {"a": 10.641, "b": 6.15, "c": 6.207, "beta": 125.33}, "sites": [["Ba", "4i", 0.2489, 0, 0.7425], ["Bi", "2a", 0, 0, 0], ["Bi", "2d", 0, 0.5, 0.5], ["O", "4i", 0.2606, 0, 0.1886], ["O", "8j", 0.0396, 0.2577, 0.3011]], "relaxed_in": "r²SCAN", "starting_structure": "a measured one from the Crystallography Open Database"}, "ground_state": {"method": "r²SCAN", "program": "our DFT code", "energy_above_hull_meV_per_atom": 0, "magnetic_order": "none"}, "notes_on_the_results": {"notes": ["The highest energy at which Ba 5p holds most of the states is −11.80 eV, with no empty range between that and the next filled states.", "The remaining notes are on the crystal's structure and ground state.", "In r²SCAN, a gap as narrow as this crystal's is often half the real one, or less."]}, "run_times": {"this_property": ["Our DFT code, r²SCAN single point with density of states, 2 runs (10 atoms, 7×7×7 k-mesh, 13×13×13 k-mesh for the density of states): 27 to 38 s each on 16 vCPUs.", "Of these, the runs added for the analysis of the shells used 10 vCPU-minutes.", "Of these, the runs added for the analysis of the band edges used 7.2 vCPU-minutes."]}}